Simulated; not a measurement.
{"formula": "Y3P2Se", "space_group": "P-3m1", "property": "electric field gradients and quadrupole couplings", "method": {"name": "r²SCAN", "program": "dft", "known_error": "In our tests on 74 crystals, 83 quadrupole couplings of various elements lay typically 10% from the measured ones, and within 25% four times in five, though small ones can be far off."}, "notes": ["The gradients are for atoms at rest. Vzz is the tensor's principal value of largest size. A site's number counts its element's sites in the structure's order."], "caution": "Some of these results are doubtful; see the notes after them.", "values": {"sites": {"Y1": {"Vzz_1e21_V_per_m2": -0.26, "asymmetry": 0.0}, "Y2": {"Vzz_1e21_V_per_m2": 1.02, "asymmetry": 0.0}, "P": {"Vzz_1e21_V_per_m2": 0.51, "asymmetry": 0.0, "Vzz_axis": "along c"}, "Se": {"Vzz_1e21_V_per_m2": -0.06, "asymmetry": 0.0}}}, "structure": {"cell": {"a": 4.028, "c": 9.948}, "sites": [["Y", "1a", 0, 0, 0], ["Y", "2d", "1/3", "2/3", 0.3146], ["P", "2d", "1/3", "2/3", 0.8348], ["Se", "1b", 0, 0, 0.5]], "relaxed_in": "r²SCAN", "starting_structure": "a calculated one from the Open Quantum Materials Database"}, "ground_state": {"method": "r²SCAN", "program": "dft", "energy_above_hull_meV_per_atom": 0, "magnetic_order": "none"}, "notes_on_the_results": {"notes": ["By Löwdin's projections, P's p orbital along the axis of Vzz holds 1.36 electrons, and the two across it 1.36 each on average. These counts move charge from anions to cations, so they compare only between sites with like neighbours, and to about 0.03 electron. In our tests an imbalance of under 0.2 electron followed the gradient poorly.", "At Y1, Y2 and Se, a coarser mesh of k-points may change the gradient by up to a quarter, or by 0.04 × 10²¹ V/m² where it is small."]}, "run_times": {"this_property": ["r²SCAN single point with electric field gradients (6 atoms, 3,087 k-points): 8 s on 16 vCPUs (AMD EPYC).", "r²SCAN single point with electric field gradients (6 atoms, 1,701 k-points): 17 s on 4 vCPUs (AMD EPYC).", "r²SCAN single point (6 atoms, 576 k-points): 11 s on 4 vCPUs (AMD EPYC).", "Together these used 4.0 vCPU-minutes."]}}